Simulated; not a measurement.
{"formula": "Cu3SbSe3", "space_group": "Pnma", "property": "relaxed structure and ground state", "method": {"name": "r²SCAN0", "program": "dft", "in_general": "The crystal is relaxed with density functional theory in a plane-wave PAW code, using r²SCAN0, a hybrid of r²SCAN with a quarter of exact exchange, with spin. DFT starts from a learned potential's guess (PET-MAD or PET-OMat) where that lies near the starting structure, and from the starting structure too where the guess goes far. A few collinear magnetic orders are tried wherever a moment survives, and the relaxation keeps the starting symmetry unless such an order lowers it. All this is at 0 K, for perfectly ordered crystals, without zero-point energy, spin–orbit coupling, a Hubbard U or long-range dispersion forces. Here r²SCAN relaxes each crystal first and searches its magnetic orders. r²SCAN0 then relaxes it again on a coarser k-mesh, and its energy is corrected to the usual mesh by the change that r²SCAN shows between the two. In HSE06, where we tested it, that leaves an error of about 2 meV per atom in an insulator, and up to 20 in a metal. Where both functionals give a crystal no moments and a gap of over 0.15 eV, and r²SCAN shows that the coarser mesh displaces its structure, that is corrected in the same way.", "caveats": ["Here k is in the reciprocal axes of the conventional cell. r²SCAN0 is meant for wide gaps. In our tests, those that it put under 5 eV were 0.8 eV too wide on average."]}, "values": {"volume_Å3_per_atom": 20.96, "density_g_per_cm3": 6.22, "formation_energy_eV_per_atom": -0.324, "band_gap_eV": 2.35, "least_direct_gap_eV": 2.6, "magnetic_order": "none"}, "structure": {"cell": {"a": 8.026, "b": 10.608, "c": 6.894}, "sites": [["Cu", "4c", 0.203, 0.25, 0.069], ["Cu", "8d", 0.0962, 0.0438, 0.2455], ["Sb", "4c", 0.2444, 0.25, 0.6135], ["Se", "4c", 0.0105, 0.25, 0.358], ["Se", "8d", 0.1596, 0.0666, 0.8429]], "relaxed_in": "r²SCAN0", "starting_structure": "a measured one from the Crystallography Open Database", "before_relaxation": {"space_group": "Pnma", "cell": {"a": 7.986, "b": 10.614, "c": 6.837}, "sites": [["Cu", "4c", 0.1912, 0.25, 0.0691], ["Cu", "8d", 0.0913, 0.0427, 0.2554], ["Sb", "4c", 0.2511, 0.25, 0.6115], ["Se", "4c", 0.006, 0.25, 0.3643], ["Se", "8d", 0.1611, 0.0658, 0.8447]]}}, "measured": ["Measured at an unlisted temperature: a = 7.986 Å, b = 10.614 Å and c = 6.837 Å (Pfitzner, Zeitschrift für anorganische und allgemeine Chemie 621, 685, 1995; COD 1536567). The relaxed volume is 1.3% larger. In the measured cell, the relaxed fractional coordinates put every atom within 0.10 Å of its measured place."], "notes_on_the_results": {"notes": ["Relaxed Cu₃SbSe₃: space group Pnma, 28 atoms in the primitive cell, 20.96 Å³ per atom, 6.22 g/cm³", "Neighbours: Cu1 has 4 Se at 2.52 Å and 2 Cu at 2.65 Å [CuSe₄ tetrahedron, angles 101 to 116°]. Cu2 has 4 Se (3 at 2.38 to 2.44 and 1 at 2.83 Å) and 1 Cu at 2.65 Å [CuSe₄, with angles of 87 to 126°]. Sb has 3 Se (1 at 2.57 and 2 at 2.60 Å) [SbSe₃ trigonal pyramid]. Se1 has 4 Cu (2 at 2.42 and 2 at 2.52 Å) and 1 Sb at 2.57 Å. Se2 has 4 Cu (3 at 2.38 to 2.52 and 1 at 2.83 Å) and 1 Sb at 2.60 Å. The shortest Cu–Sb distance is 3.16 Å.", "DFT ends in this structure both from the starting structure and from a learned potential's guess. Those two relaxations were in r²SCAN, from whose result r²SCAN0 went on.", "Formation energy: −0.324 eV per atom, from fcc Cu (space group Fm-3m), rhombohedral Sb (space group R-3m) and trigonal Se (space group P3_121).", "Magnetism: no moments. No lower state with moments came from a search in r²SCAN, or from a start with high spins in r²SCAN0.", "r²SCAN had relaxed the crystal to 20.73 Å³ per atom.", "Band gap (r²SCAN0): 2.35 eV, indirect, from Γ to the zone-boundary point k = (0, 0.5, 0.5). The least direct gap is 2.60 eV, at a point near k = (0.13, 0, 0). On this structure r²SCAN's gap is 0.87 eV, and its least direct gap is 1.10 eV. Here k is in the reciprocal axes of the conventional cell. r²SCAN0 is meant for wide gaps. In our tests, those that it put under 5 eV were 0.8 eV too wide on average."]}, "run_times": {"this_calculation": ["The learned potential PET-MAD, first guess at the structure, which DFT may not use (28 atoms): 16 s on 4 vCPUs (AMD EPYC).", "r²SCAN single point, 6 runs (28 atoms): from 18 s (72 k-points) to 33 s (96 k-points) on 16 vCPUs, summing to 2.5 min.", "r²SCAN single point (28 atoms, 12 k-points): 16 s on 4 vCPUs (AMD EPYC).", "r²SCAN relaxation, 2 runs (28 atoms): 32 s (36 k-points, 7 steps) and 36 s (24 k-points, 9 steps) on 16 vCPUs (AMD EPYC).", "r²SCAN0 single point, 3 runs (28 atoms): from 37 s (12 k-points) to 54 s (12 k-points, spin-polarised) on 32 vCPUs, summing to 2.4 min.", "r²SCAN0 single point, 2 runs (28 atoms, 12 k-points): 2.7 min and 6.8 min (spin-polarised) on 32 vCPUs.", "PBEsol+U single point (28 atoms, 8 k-points, spin-polarised): 23 s on 4 vCPUs (AMD EPYC).", "r²SCAN0 relaxation (28 atoms, 12 k-points, 7 steps): 3.2 min on 32 vCPUs (Intel Xeon).", "r²SCAN single point with band energies, 6 runs (28 atoms, 54 k-points): from 11 s (bands at 7 k-points) to 33 s (bands at 72 k-points) on 16 vCPUs (AMD EPYC), summing to 2.2 min.", "r²SCAN0 single point with band energies (28 atoms, 36 k-points, bands at 3 k-points): 2.5 min on 32 vCPUs (Intel Xeon).", "Together these used 11 vCPU-hours."]}}